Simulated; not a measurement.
{"material": "amorphous Ge₄₀Se₆₀", "family": "selector and phase-change alloys", "design": {"base": "Ge", "second": "Se", "second_percent": 60, "third": null, "third_percent": 0, "fourth": null, "fourth_percent": 0}, "nominal_atomic_percent": {"Ge": 40.0, "Se": 60.0}, "method": "One cell of this glass, which learned potentials quenched from the melt and DFT then relaxed. One cell's values scatter about the glass's. The melts were cooled under a load, which was chosen to bring six trial glasses near their measured densities. So fast a quench leaves more disorder than a real glass has, and the composition may really crystallise or unmix. VASP then calculated the cells in r²SCAN+rVV10 at one k-point, without spin. A cell counts as relaxed if no force is over 0.15 eV/Å. A learned potential proposes how the ions follow a strain or a field, and directions in which it slides are pinned. That can leave one cell's modulus a fifth too high. The moduli are Voigt's averages, an upper bound. Neighbours are counted within 0.4 Å of the sum of their covalent radii but not across four-membered rings, and their means are over the atoms. The mean bond length averages each kind of bond's median. The formation energy is from the elements' crystals and molecules, whose runs had their own cutoff and k-meshes, with no correction. The electrons' responses are plain r²SCAN's. The spectrum is of independent electrons on a finer mesh, with the empty bands raised by HSE06's shift. Tauc's line is fitted where α is 100,000 to 400,000 per cm. The index is at 1550 nm, from that spectrum alone. The index leaves out the defects' absorption, below the Tauc gap or under 0.25 eV in r²SCAN. A nearly gapless cell's index can be a fifth from the others'.", "check_against_measurements": {"summary": "Against measurements on chalcogenide films and glasses, this method's mean error, and its root-mean-square error in a change, were: density 3% low and 4% (32 cases, and 1 with no value); Young's modulus 14% low and 20% (32 cases); index 7% high and 11% (18 cases); dielectric constant κ 4% high and 24% (8 cases, and 2 with no value); Tauc gap 22% low and 29% (27 cases). Over amorphous materials of all sorts, they were 1% high and 2% for 50 bond lengths, and 1% high and 13% for 53 coordination numbers. Between like materials the Tauc gap did no better than predicting no change. There were too few cases to judge dielectric constant κ. No formation energy or thermal conductivity was compared.", "properties": {"density": {"bar": "met", "least_change_taken_as_resolved": "10%"}, "Young's modulus": {"bar": "missed, with an error in a change of 20%, against a bar of 13% and 44% for predicting no change", "least_change_taken_as_resolved": "22%"}, "refractive index": {"bar": "missed, with an error in a change of 11%, against a bar of 3.5% and 22% for predicting no change", "least_change_taken_as_resolved": "13%"}, "mean bond length": {"bar": "missed, with an error in a change of 2.7% among films, against a bar of 2% and 22% for predicting no change", "least_change_taken_as_resolved": "4%"}, "mean coordination number": {"bar": "missed, with an error in a change of 13% (15% among films), against a bar of 10% and 69% for predicting no change", "least_change_taken_as_resolved": "17%"}}, "failed": {"Tauc gap, between like materials": "an error in a change of 29%, against a bar of 9% and 24% for predicting no change"}}, "atoms_in_the_cell": {"Ge": 40, "Se": 60}, "density_g_per_cm3": 4.361, "youngs_modulus_gpa": 19.034, "mean_coordination": 2.74, "mean_bond_length_angstrom": 2.406, "formation_energy_ev_per_atom": -0.181, "bulk_modulus_gpa": 14.825, "shear_modulus_gpa": 7.4, "failures": [], "structure_from_the_learned_potential": {"cubic_cell_side_angstrom": 14.277, "positions_angstrom": {"Ge": [[7.227, 5.037, 5.863], [0.634, 11.211, 13.464], [8.91, 11.207, 10.197], [7.17, 14.175, 2.951], [1.018, 0.244, 6.744], [12.394, 5.292, 3.095], [13.575, 6.296, 11.956], [3.843, 0.707, 10.654], [3.591, 13.96, 13.974], [6.892, 0.255, 11.299], [4.369, 5.586, 4.75], [2.006, 7.843, 10.319], [3.987, 13.229, 4.855], [11.653, 8.874, 13.271], [13.214, 7.945, 2.047], [8.263, 9.974, 2.645], [4.732, 11.302, 1.914], [9.549, 11.614, 5.452], [8.005, 2.717, 0.747], [7.579, 9.095, 12.951], [4.486, 6.432, 8.311], [1.696, 11.099, 6.445], [11.656, 9.252, 4.024], [0.595, 0.739, 12.144], [3.131, 2.155, 5.015], [2.869, 4.297, 10.969], [8.38, 13.082, 12.935], [5.516, 8.766, 0.062], [0.881, 9.712, 9.069], [12.308, 2.311, 1.913], [5.387, 6.866, 11.61], [12.038, 3.381, 10.422], [9.125, 13.736, 7.013], [8.913, 8.385, 5.662], [8.819, 3.061, 11.966], [0.36, 13.975, 1.075], [1.493, 6.561, 4.005], [11.984, 9.162, 10.805], [9.569, 2.726, 3.974], [12.32, 0.797, 8.763]], "Se": [[2.752, 2.395, 9.43], [0.368, 9.149, 6.806], [0.237, 12.684, 5.471], [2.52, 11.381, 8.664], [11.865, 2.956, 4.393], [12.059, 6.582, 13.776], [3.168, 7.451, 5.535], [9.574, 1.474, 13.642], [5.041, 4.33, 6.741], [4.217, 10.639, 13.818], [9.472, 0.422, 3.292], [7.293, 4.239, 13.359], [2.758, 4.575, 3.335], [12.203, 3.082, 8.069], [10.57, 11.357, 3.223], [7.182, 12.231, 1.57], [1.335, 8.151, 2.254], [7.85, 11.93, 8.254], [9.153, 4.211, 2.181], [0.245, 14.236, 8.987], [8.119, 6.791, 7.252], [1.243, 7.5, 12.542], [6.106, 1.691, 1.785], [13.745, 6.118, 5.058], [5.464, 13.705, 9.528], [8.372, 2.982, 6.021], [6.508, 5.796, 3.747], [9.879, 9.083, 9.763], [0.774, 2.336, 5.784], [5.037, 1.517, 12.545], [4.616, 6.622, 13.821], [4.25, 8.658, 10.465], [7.45, 10.229, 5.151], [7.908, 2.034, 10.067], [1.619, 12.018, 1.326], [10.823, 9.653, 6.475], [13.426, 10.921, 10.199], [5.355, 4.934, 10.254], [11.422, 13.226, 7.664], [10.33, 12.571, 11.401], [12.731, 7.094, 9.878], [2.043, 5.803, 9.005], [12.941, 10.091, 0.582], [5.59, 8.906, 2.392], [9.553, 9.563, 14.178], [3.564, 10.888, 4.963], [3.422, 0.067, 6.926], [11.669, 1.141, 11.036], [2.449, 13.285, 11.736], [14.039, 4.117, 1.748], [14.028, 4.006, 11.643], [10.257, 4.755, 11.137], [6.329, 13.707, 5.119], [3.086, 0.317, 3.212], [13.385, 13.333, 13.384], [13.465, 0.342, 2.915], [6.964, 11.009, 11.643], [7.691, 7.305, 11.422], [1.776, 1.44, 0.15], [9.799, 7.574, 3.652]]}}, "structure_relaxed_by_dft": {"cubic_cell_side_angstrom": 14.278, "positions_angstrom": {"Ge": [[7.316, 5.071, 6.768], [0.529, 11.23, 13.374], [8.907, 11.268, 10.182], [7.109, 14.161, 2.894], [0.986, 0.205, 6.597], [12.355, 5.266, 2.954], [13.532, 6.324, 12.02], [3.755, 0.719, 10.665], [3.606, 13.925, 13.995], [6.856, 0.266, 11.257], [4.412, 5.441, 5.046], [1.993, 7.866, 10.437], [3.971, 13.179, 4.781], [11.604, 8.864, 13.284], [13.392, 7.993, 2.249], [8.345, 9.893, 2.667], [4.804, 11.113, 2.081], [9.601, 11.695, 5.357], [7.946, 2.715, 0.72], [7.547, 9.078, 12.884], [4.39, 6.085, 8.258], [1.695, 11.052, 6.484], [11.804, 9.51, 3.827], [0.605, 0.751, 12.134], [3.095, 2.179, 4.921], [2.781, 4.305, 11.12], [8.318, 13.13, 12.933], [5.552, 8.697, 0.055], [0.897, 9.737, 9.19], [12.282, 2.313, 1.806], [5.353, 6.8, 11.562], [12.022, 3.443, 10.375], [9.047, 13.786, 6.887], [9.334, 8.349, 5.643], [8.788, 3.077, 11.898], [0.363, 13.942, 1.081], [1.617, 6.592, 4.012], [11.934, 9.2, 10.831], [9.407, 2.742, 4.029], [12.338, 0.908, 8.633]], "Se": [[2.515, 2.39, 9.573], [0.421, 9.078, 6.947], [0.269, 12.587, 5.351], [2.499, 11.443, 8.695], [11.759, 2.95, 4.271], [11.969, 6.568, 13.778], [3.147, 7.379, 5.668], [9.534, 1.494, 13.589], [4.271, 3.968, 6.923], [4.142, 10.532, 13.996], [9.392, 0.461, 3.142], [7.279, 4.253, 13.313], [2.897, 4.635, 3.321], [12.305, 3.227, 8.025], [10.594, 11.551, 3.117], [7.143, 12.165, 1.589], [1.521, 8.254, 2.313], [7.829, 12.022, 8.259], [8.918, 4.232, 2.22], [0.214, 14.193, 8.836], [9.269, 6.686, 7.198], [1.199, 7.514, 12.659], [6.013, 1.623, 1.666], [13.712, 6.331, 4.839], [5.385, 13.78, 9.481], [8.284, 2.845, 6.053], [6.637, 6.017, 4.584], [9.899, 9.186, 9.646], [0.704, 2.289, 5.619], [5.008, 1.512, 12.533], [4.637, 6.57, 13.804], [4.236, 8.657, 10.533], [7.653, 10.07, 5.216], [7.872, 2.035, 10.011], [1.626, 11.976, 1.243], [11.136, 9.888, 6.279], [13.399, 10.963, 10.237], [5.249, 4.782, 10.326], [11.407, 13.4, 7.467], [10.311, 12.598, 11.45], [12.773, 7.157, 9.914], [1.933, 5.819, 9.163], [12.959, 10.083, 0.542], [5.81, 8.724, 2.392], [9.489, 9.556, 14.185], [3.575, 10.83, 5.018], [3.38, 0.083, 6.823], [11.679, 1.183, 10.927], [2.422, 13.259, 11.729], [14.07, 4.09, 1.69], [13.944, 4.018, 11.721], [10.196, 4.791, 11.039], [6.315, 13.641, 5.074], [3.146, 0.207, 3.057], [13.332, 13.39, 13.384], [13.4, 0.32, 2.876], [6.942, 11.042, 11.622], [7.648, 7.336, 11.3], [1.778, 1.423, 0.15], [10.026, 7.743, 3.453]]}}, "run_times": ["melt and quench on a learned NEP in LAMMPS, and an anneal on PET-MAD-S 1.6, 6 runs (100 atoms): 774 to 871 s each on 4 vCPUs (AMD EPYC, Intel Xeon).", "r²SCAN+rVV10 relaxation in VASP, 6 runs (100 atoms): 410 to 1,213 s each on 16 vCPUs (AMD EPYC, Intel Xeon).", "r²SCAN response to a field in VASP, 4 runs (100 atoms): 909 to 3,490 s each on 16 vCPUs (AMD EPYC, Intel Xeon).", "r²SCAN+rVV10 force constants in VASP, 4 runs (100 atoms): 427 to 742 s each on 16 vCPUs (AMD EPYC, Intel Xeon).", "r²SCAN+rVV10 elastic constants in VASP, 6 runs (100 atoms): 644 to 2,364 s each on 16 vCPUs (AMD EPYC, Intel Xeon).", "HSE06 levels in VASP, 4 runs (100 atoms): 181 to 262 s each on 16 vCPUs (AMD EPYC, Intel Xeon).", "r²SCAN optical spectrum in VASP, 4 runs (100 atoms): 479 to 641 s each on 16 vCPUs (AMD EPYC, Intel Xeon)."]}